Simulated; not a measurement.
{"formula": "Mg2HgCdSe4", "space_group": "I-42m", "property": "point defect", "of": {"defect": "F on Se's site"}, "method": {"name": "r²SCAN+rVV10 supercell at one k-point, searched from several starting structures in PBEsol, corrected for its size, and set against HSE06's band edges", "program": "VASP 6.6.1, with our DFT code for the band edges and the permittivity, and pydefect 0.10.1 for the correction"}, "notes": ["Charges from +1 to −1 were calculated, in a supercell of 48 atoms whose images lie 11.3 Å apart. There, at one mean-value k-point, away from Γ, VASP relaxed twelve defect structures with PBEsol, and then, with r²SCAN+rVV10, the best at each charge that the defect held. A relaxation stops, often at its first step in the second functional, once it is predicted to gain under 4 meV more in the first or 8 meV in the second, and that gain is counted. One that runs out of steps may have up to 50 meV left. The size correction (after Kumagai and Oba) uses a static permittivity of 9.5 to 10.3 by axis.", "F₂ is taken as no richer than at 1000 K and 1 bar, and all else is at 0 K.", "Only the nearest neighbours are listed, so longer bonds may be left out.", "The remaining notes are on the crystal's structure and ground state.", "The gap in r²SCAN+rVV10 is typically 20 to 30% too narrow, by our tests.", "With spin–orbit coupling a gap in r²SCAN+rVV10 is usually too narrow, so it needn't be nearer the real one than the gap without."], "structure": {"cell": {"a": 6.047, "c": 11.946}, "sites": [["Mg", "4d", 0, 0.5, 0.25], ["Hg", "2a", 0, 0, 0], ["Cd", "2b", 0, 0, 0.5], ["Se", "8i", 0.2481, 0.2481, 0.3686]], "relaxed_in": "r²SCAN+rVV10", "starting_structure": "a calculated one from the Alexandria database"}, "values": {"host_band_gap_eV": 1.98, "stable_charges": [1, -1], "transition_levels": [{"charges": "+1/-1", "above_valence_band_eV": 1.47, "below_conduction_band_eV": 0.51}], "formation_energy_with_fermi_level_at_valence_band_top_eV": {"+1": 0.23, "0": 2.17, "-1": 3.17}, "formation_energy_with_fermi_level_in_mid_gap_eV": 1.23, "growth_for_these_energies": {"favours_the_defect": "most", "chemical_potentials_from_elements_at_0_K_eV": {"F": -4.59, "Se": -0.51}, "in_equilibrium_with": ["the phases into which the crystal would decompose, in its place", "elemental Hg", "solid HgSe from the Materials Project", "solid MgSe from the Materials Project", "solid MgF₂ from the Materials Project"]}, "capture_of_a_carrier": {"charge_before": -1, "captures": "hole", "zero_phonon_line_eV": 1.0, "relaxation_energy_eV": 0.55, "mean_phonon_energy_meV": 15, "huang_rhys_factor": null, "classical_barrier_to_nonradiative_capture_eV": 0.09, "emission_peak_if_radiative_eV": 0.45, "emission_width_at_300_K_eV": 0.4}}, "ground_state": {"method": "r²SCAN+rVV10", "program": "our DFT code", "energy_above_hull_meV_per_atom": 26, "magnetic_order": "none"}, "notes_on_the_results": {"notes": ["Aligned by the mean electrostatic potential, HSE06's valence-band top lies 0.29 eV below r²SCAN+rVV10's, and its conduction-band bottom 0.20 eV above r²SCAN+rVV10's, whose gap is 1.49 eV with the supercell's settings. These values leave out spin–orbit coupling, which narrows the ground state's gap by 0.11 eV. Unless it is said below, a deep level stays put while those edges move, so its depth changes by that edge's shift.", "The level (+1/−1) takes more than one electron at once (negative U), and there the charge 0 lies 0.47 eV higher.", "At a charge of +1, it has 2 Mg at 1.91 Å, where Se had 2 Mg at 2.56 Å, 1 Cd at 2.64 Å and 1 Hg at 2.67 Å (of which 1 Hg is now 4.02 Å away and 1 Cd is now 3.80 Å away), and lies 0.9 Å off the site, and one Hg atom has moved 0.7 Å away from the defect's site. At a charge of −1, it has 2 Mg at 1.89 Å, where Se had 2 Mg at 2.56 Å, 1 Cd at 2.64 Å and 1 Hg at 2.67 Å (of which 1 Hg is now 3.08 Å away and 1 Cd is now 3.46 Å away), and lies 1.4 Å off the site, and one Hg atom has moved 1.1 Å towards the defect's site.", "These energies put the crystal 26 meV per atom above its competing phases of other formulas, which is within the functional's error, so it is taken as level with them, which narrows the chemical potentials' range or fixes them.", "At a charge of −1 the defect can capture a hole from the valence-band top, which frees 1.00 eV. The atoms then move, by 16.5 amu^½ Å in mass-weighted distance, and give 0.55 eV to phonons, so the emission peaks at 0.45 eV. Of that relaxation, 0.11 eV is the correction for the cell's size, mostly for the ions' polarisation beyond it. The motion and its forces are only those within the cell. By the forces that set off that motion, the phonons' mean energy is 15 meV, and so the Huang–Rhys factor is 36. That makes the band 0.22 eV wide at half its height in the cold, and 0.40 eV at 300 K. The two states' parabolas cross 0.09 eV up, which is the classical barrier to capture without light. Any error in HSE06's gap passes into these energies. This capture is at the level (0/−1), 1.00 eV above the valence-band top and 0.98 eV below the conduction-band bottom. That isn't among the levels above, since the state at a charge of 0 misses being stable by 0.47 eV where it comes nearest. In that state, with one unpaired electron and 42% of the atoms' spin on one Hg, it has 2 Mg at 1.91 Å, where Se had 2 Mg at 2.56 Å, 1 Cd at 2.64 Å and 1 Hg at 2.67 Å (of which 1 Hg is now 3.18 Å away and 1 Cd is now 3.64 Å away), and lies 1.0 Å off the site. Stiff modes rule the phonons' mean energy, and far softer ones the atoms' motion, so that Huang–Rhys factor can't be trusted. In our tests in GaN, this method's emission peaks were 0.15 to 0.9 eV too low."], "on_the_method": {"known_error": "Twenty donors' levels were 0.15 eV from measured ones on average, but the seven deeper than 0.1 eV were 0.4 off and the worst 1.4; formation energies were 0.5 eV off for Schottky and Frenkel pairs, nearly all in halides, and a like calculation of neutral oxygen vacancies was 0.8 eV off."}}, "run_times": {"this_property": ["Our DFT code, r²SCAN single point, 2 runs (8 atoms): 9 s (75 k-points) and 14 s (200 k-points) on 4 vCPUs (AMD EPYC).", "Our DFT code, r²SCAN single point with band energies, 2 runs (8 atoms, 75 k-points): 8 s (bands at 3 k-points) and 26 s (bands at 49 k-points) on 4 vCPUs (AMD EPYC).", "Our DFT code, HSE06 single point with band energies (8 atoms, 75 k-points, bands at 1 k-point): 48 s on 16 vCPUs (AMD EPYC).", "Our DFT code, r²SCAN single point with band energies (8 atoms, 5×5×5 k-mesh, bands at 4 k-points): 7 s on 4 vCPUs (Intel Xeon 6975P-C).", "Our DFT code, r²SCAN DFPT Γ-point phonons, permittivity and Born charges with their ground state (8 atoms, 75 k-points, 7×7×7 k-mesh for the density and further k-points of its own for the field's response): 2.9 min on 4 vCPUs (Intel Xeon Platinum 8488C).", "pydefect, finite-size charge corrections, 15 runs: 2 to 3 s each on 4 vCPUs (AMD EPYC), summing to 36 s.", "Its runs, timed or not, include those on the perfect crystal, and any on an element, but not those behind its hull of competing phases."]}}